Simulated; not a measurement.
{"formula": "Ga3Al2P3S3", "space_group": "Pmm2", "property": "point defect", "of": {"defect": "Al vacancy"}, "method": {"name": "DD-RSH-CAM supercell at one k-point, with the atoms held where r²SCAN left them after a search in PBEsol, and corrected for its size", "program": "VASP 6.6.1, with our DFT code for the band gap and the permittivities, and pydefect 0.10.1 for the correction"}, "notes": ["Charges from +3 to −3 were calculated, in a supercell of 66 atoms whose images lie 10.8 Å apart. There, at one mean-value k-point, away from Γ, VASP relaxed 48 defect structures with PBEsol, and then, with r²SCAN, the best at each charge that the defect held. A relaxation stops, often at its first step in the second functional, once it is predicted to gain under 4 meV more in the first or 8 meV in the second, and that gain is counted. One that runs out of steps may have up to 50 meV left. The size correction (after Kumagai and Oba) uses a static permittivity of 8.6 to 10.1 by axis.", "At a charge of −1 or above, the vacancy's holes can bond the anions around it in many ways. So further starting structures brought those anions together, or moved one towards the empty site. The most promising new structures, if any, were also relaxed in r²SCAN, and count where it finds them clearly lower. A still lower one isn't ruled out.", "The remaining notes are on the crystal's structure and ground state.", "The gap in r²SCAN is typically 20 to 30% too narrow, by our tests."], "caution": "Some of these results are doubtful; see the notes after them.", "structure": {"cell": {"a": 3.784, "b": 11.364, "c": 5.423}, "sites": [["Ga", "1a", 0, 0, 0], ["Ga", "2h", 0.5, 0.1678, 0.492], ["Al", "2g", 0, 0.344, 0.9824], ["P", "1c", 0.5, 0, 0.7445], ["P", "2g", 0, 0.1737, 0.2393], ["S", "1b", 0, 0.5, 0.2175], ["S", "2h", 0.5, 0.3362, 0.7348]], "relaxed_in": "r²SCAN", "starting_structure": "a calculated one, made by putting other elements into a structure from the Materials Project or the Crystallography Open Database and relaxing it with the learned potential PET-OMat"}, "values": {"host_band_gap_eV": 2.96, "stable_charges": [3, 1, -1, -2, -3], "further_charges_may_be_stable": true, "transition_levels": [{"charges": "+3/+1", "above_valence_band_eV": 0.39, "below_conduction_band_eV": 2.57}, {"charges": "+1/-1", "above_valence_band_eV": 1.08, "below_conduction_band_eV": 1.88}, {"charges": "-1/-2", "above_valence_band_eV": 2.11, "below_conduction_band_eV": 0.85}, {"charges": "-2/-3", "above_valence_band_eV": 2.38, "below_conduction_band_eV": 0.58}]}, "ground_state": {"method": "r²SCAN", "program": "our DFT code", "energy_above_hull_meV_per_atom": 37, "magnetic_order": "none"}, "notes_on_the_results": {"notes": ["VASP then ran DD-RSH-CAM on seven of the defect's structures and on the perfect cell, with the atoms held. Those are the states that were stable in r²SCAN or might become so, and the hybrid hasn't tested any other charge. The valence-band top is the perfect cell's highest level, moved by r²SCAN's step from its k-point to the true top, and the gap of 3.0 eV is DD-RSH-CAM's by our DFT code. DD-RSH-CAM's share of exact exchange falls from 100% at short range to 15% at long range, which is the inverse of the crystal's electronic permittivity, and is half way between at 0.4 Å.", "As the Fermi level rises through the gap, the defect's charge goes from +3 to +1, then −1, then −2, then −3. (+3/+1) lies 0.39 eV above the valence-band top and 2.57 eV below the conduction-band bottom. It takes more than one electron at once (negative U), and there the charge +2 lies 0.38 eV higher. (+1/−1) lies 1.08 eV above the valence-band top and 1.88 eV below the conduction-band bottom. It takes more than one electron at once, but there the charge 0 lies 0.06 eV higher, so near that a negative U isn't shown. (−1/−2) lies 2.11 eV above the valence-band top and 0.85 eV below the conduction-band bottom. (−2/−3) lies 2.38 eV above the valence-band top and 0.58 eV below the conduction-band bottom.", "Counting from the valence-band top, the study from r²SCAN's energies, in HSE06's gap of 2.7 eV, has (+3/+1) at 0.12 eV; (+1/0) at 0.69 eV; (0/−1) at 0.79 eV; (−1/−2) at 1.61 eV; (−2/−3) at 2.02 eV. That puts (+3/+1) 2.55 eV, (+1/0) 1.98 eV, (0/−1) 1.88 eV, (−1/−2) 1.06 eV and (−2/−3) 0.65 eV below HSE06's conduction-band bottom.", "At a charge of −3, its 3 nearest S (at first 2.18 to 2.32 Å away) move by up to 0.3 Å outwards, and its nearest P (at first 2.39 Å away) moves about 0.3 Å inwards. At a charge of −2, with one unpaired electron and 73% of the atoms' spin on one S, its 3 nearest S (at first 2.18 to 2.32 Å away) move about 0.1 Å outwards, and its nearest P (at first 2.39 Å away) moves about 0.2 Å inwards. At a charge of −1, one S atom nearby moves 1.0 Å, and then has 1 S at 2.11 Å and 1 Al at 2.29 Å, while one other S atom moves 0.7 Å towards the site. At a charge of +1, one S atom nearby moves 2.3 Å, into the empty site, and then has 1 S at 2.07 Å and 1 P at 2.13 Å. At a charge of +3, one P atom nearby moves 2.2 Å, into the empty site, and then has 3 S at 2.04 to 2.24 Å.", "At a charge of +3 it has in effect become P on Al's site beside a vacancy of P. No barrier to that change was calculated, so a plain vacancy may persist, with other levels. Only the nearest neighbours are listed, so longer bonds may be left out."], "on_the_method": {"known_error": "This sort of defect wasn't checked systematically, but donors' levels deeper than 0.1 eV were 0.4 eV from measured ones on average, and anion vacancies' 0.2 eV."}}, "run_times": {"this_property": ["Our DFT code, r²SCAN DFPT permittivity and Born charges with their ground state (11 atoms, 64 k-points, further k-points of its own for the field's response): 27 s on 16 vCPUs (Intel Xeon).", "Our DFT code, RPA@r²SCAN dielectric matrix at one q-point with its ground state (11 atoms, 4 k-points, 973 empty bands, 150 eV screening cutoff): 53 s on 16 vCPUs (Intel Xeon).", "Our DFT code, DD-RSH-CAM single point (11 atoms, 36 k-points): 55 s on 16 vCPUs (Intel Xeon).", "Our DFT code, DD-RSH-CAM's screened stand-in single point with band energies (11 atoms, 36 k-points, bands at 4 k-points): 79 s on 16 vCPUs (Intel Xeon).", "Our DFT code, r²SCAN single point (11 atoms, 40 k-points): 10 s on 4 vCPUs (Intel Xeon).", "Our DFT code, HSE06 single point with band energies (11 atoms, 36 k-points, bands at 4 k-points): 73 s on 16 vCPUs (Intel Xeon).", "Our DFT code, r²SCAN single point with band energies (11 atoms, 96 k-points, bands at 4 k-points): 18 s on 4 vCPUs (Intel Xeon).", "Our DFT code, r²SCAN DFPT Γ-point phonons, permittivity and Born charges with their ground state (11 atoms, 64 k-points, further k-points of its own for the field's response): 59 s on 16 vCPUs (Intel Xeon).", "pydefect, finite-size charge corrections, 59 runs: 2 to 4 s each on 4 vCPUs, summing to 2.3 min.", "Its runs, timed or not, include those on the perfect crystal, and the semilocal search for the defect's structures."]}}